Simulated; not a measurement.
{"formula": "ZnGa2Se4", "space_group": "I-4", "property": "lattice thermal conductivity", "of": {"temperature_K": 300}, "method": {"name": "the phonons' Boltzmann equation with three-phonon, four-phonon and isotope scattering, and wave-like tunnelling between branches, on forces from r²SCAN", "program": "The DFT code, phono3py 4.13 and FourPhonon 1.3, with our own scripts for the force constants", "known_error": "In our test of r²SCAN near 300 K on 44 crystals that are bonded in three dimensions, it lay typically 13% above single crystals' measured values and 50% above polycrystals', and one in ten was off by a factor of 2."}, "notes": ["The crystal is taken as perfectly ordered, and any mixing of its elements on one kind of site, as in a solid solution, would usually lower the conductivity, and greatly if their masses differ widely.", "The conductivity is a mean over directions, for the perfect lattice as it is at 0 K, whether or not that survives to this temperature.", "The force constants were fitted to the forces in 206 randomly displaced supercells, with Born charges found by perturbation theory with r²SCAN.", "The strongest bonds set the cubic forces' share, which says little of a loosely held atom.", "The carriers' medians are weighted by the heat that each mode carries, and that of the free path needn't be the product of the other two. These medians follow whichever modes still carry the heat, so more scattering can raise them.", "Branches are counted from the lowest at each wavevector.", "The phonons' mesh has 1,694 wavevectors, and a listed mode's share of the heat is that of all its equivalent wavevectors together. The modes nearest Γ also stand for the longer waves that the mesh misses, so their shares, and those of the lowest frequencies, depend on the mesh.", "Tunnelling between branches is in the conductivity, and is left out of the shares of the heat and of the medians.", "The grains' walls are taken to scatter every phonon. The values by axis within one grain have the bulk crystal's tunnelling.", "An element's sites are numbered in the order in which the structure lists them.", "Wavevectors q are in the reciprocal axes of the conventional cell.", "The remaining notes are on the crystal's structure and ground state.", "The gap in r²SCAN is typically 20 to 30% too narrow, by our tests."], "structure": {"cell": {"a": 5.569, "c": 10.929}, "sites": [["Zn", "2a", 0, 0, 0], ["Ga", "2b", 0, 0, 0.5], ["Ga", "2c", 0, 0.5, 0.25], ["Se", "8g", 0.2362, 0.257, 0.6322]], "relaxed_in": "r²SCAN", "starting_structure": "a calculated one from the Materials Project"}, "values": {"conductivity_W_per_m_K": 8.8, "conductivity_by_axis_W_per_m_K": {"a": 7.8, "b": 7.8, "c": 11}, "isotopically_pure_conductivity_W_per_m_K": 9.1, "conductivity_in_100_nm_grains_W_per_m_K": 4.2, "conductivity_by_axis_within_one_100_nm_grain_W_per_m_K": {"a": 3.8, "b": 3.8, "c": 5.0}, "frequency_below_which_heat_is_carried_in_100_nm_grains_cm-1": {"50%": 51, "90%": 91}, "percent_of_heat_by_the_lowest_three_branches_in_100_nm_grains": 79, "lattice_thermal_diffusivity_mm2_per_s": 5.4, "isochoric_heat_capacity_MJ_per_m3_K": 1.62, "heat_carriers": {"median_free_path_nm": 110, "median_speed_km_per_s": 2.2, "median_lifetime_ps": 48, "percent_of_heat_capacity_that_carries_half_the_heat": 1.2}, "frequency_below_which_heat_is_carried_cm-1": {"50%": 41, "90%": 74}, "percent_of_heat_by_frequency_cm-1": {"0 to 20": 18, "20 to 30": 15, "30 to 40": 16, "40 to 50": 20, "50 to 60": 14, "60 to 70": 6, "70 to 80": 4, "80 to 90": 3, "90 to 100": 2, "over 100": 3}, "percent_of_heat_by_branch": {"1": 36, "2": 28, "3": 25, "4": 2, "5": 2, "6": 2, "7 to 21": 5}, "modes_that_carry_the_most_heat": [{"branch": 3, "at": "q = (1/11, 0, 1/7)", "equivalent_wavevectors": 8, "frequency_cm-1": 28, "speed_km_per_s": 3.9, "lifetime_ps": 100, "percent_of_heat": 3.3}, {"branch": 3, "at": "q = (1/11, 0, 0)", "equivalent_wavevectors": 4, "frequency_cm-1": 19, "speed_km_per_s": 3.5, "lifetime_ps": 160, "percent_of_heat": 2.6}, {"branch": 1, "at": "q = (1/11, 0, 1/7)", "equivalent_wavevectors": 8, "frequency_cm-1": 13, "speed_km_per_s": 1.9, "lifetime_ps": 310, "percent_of_heat": 2.3}, {"branch": 3, "at": "q = (0, 0, 1/7)", "equivalent_wavevectors": 2, "frequency_cm-1": 16, "speed_km_per_s": 3.7, "lifetime_ps": 320, "percent_of_heat": 2.2}, {"branch": 2, "at": "q = (1/11, 0, 0)", "equivalent_wavevectors": 4, "frequency_cm-1": 14, "speed_km_per_s": 2.6, "lifetime_ps": 230, "percent_of_heat": 2.1}, {"branch": 1, "at": "q = (1/11, 0, 0)", "equivalent_wavevectors": 4, "frequency_cm-1": 14, "speed_km_per_s": 2.5, "lifetime_ps": 200, "percent_of_heat": 1.7}, {"branch": 3, "at": "q = (1/11, 1/11, 1/7)", "equivalent_wavevectors": 8, "frequency_cm-1": 38, "speed_km_per_s": 4.0, "lifetime_ps": 48, "percent_of_heat": 1.4}, {"branch": 1, "at": "q = (1/11, 0, 2/7)", "equivalent_wavevectors": 8, "frequency_cm-1": 20, "speed_km_per_s": 2.3, "lifetime_ps": 160, "percent_of_heat": 1.4}], "heat_capacity_weighted_anharmonic_linewidth_percent_of_frequency": 0.69, "cubic_forces_at_classical_thermal_displacements_percent_of_harmonic": 18, "four_phonon_percent_of_heat_carrying_phonons_scattering": 8, "tunnelling_percent_of_conductivity": 1}, "ground_state": {"method": "r²SCAN", "program": "dft", "energy_above_hull_meV_per_atom": 0, "magnetic_order": "none"}, "notes_on_the_results": {"notes": ["The conductivity would be 9% higher without four-phonon scattering, and 1% lower in the relaxation-time approximation.", "Our own correction for the longest sound waves, which phono3py's mesh samples poorly, gives 10% of the conductivity.", "By the fitted force constants, the lowest optical mode at Γ is 82 cm⁻¹, moving the atoms mostly perpendicular to c, with 59% of its kinetic energy on Se, 24% on Zn and 16% on Ga (11% on Ga2); and the lowest mode of the waves that double the cell, at q = (1/2, 1/2, 0), is 49 cm⁻¹, with 54% of its kinetic energy on Se, 31% on Ga (19% on Ga2 and 12% on Ga1) and 15% on Zn.", "A separate calculation of its harmonic spectrum, by frozen waves, found no imaginary mode at its own wavevectors."]}, "run_times": {"this_property": ["Drawing of randomly displaced supercells: 1 s on 4 vCPUs (AMD EPYC).", "r²SCAN single point, 40 runs: from 10 s (28 atoms, 18 k-points) to 27 s (35 atoms, 24 k-points) on 16 vCPUs (AMD EPYC), summing to 10 min.", "r²SCAN single point, 170 runs: from 15 s (21 atoms, 9 k-points) to 62 s (35 atoms, 9 k-points) on 4 vCPUs (AMD EPYC), summing to 82 min.", "r²SCAN DFPT permittivity and Born charges with their ground state (7 atoms, 5×5×5 k-mesh, further k-points of its own for the field's response): 19 s on 16 vCPUs (AMD EPYC).", "phono3py and FourPhonon, phonon Boltzmann transport with three-phonon scattering and randomly sampled four-phonon processes, after a fit of force constants to given forces (7 atoms, 1,694 three-phonon q-points): 5.4 min on 16 vCPUs (AMD EPYC).", "Together these used 9.7 vCPU-hours."]}}